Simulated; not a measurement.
{"material": "TaAl₃ on c-BN(110)", "family": "contacts to nitride semiconductors", "design": {"semiconductor": "c-BN", "face": "(110)", "contact": "TaAl3"}, "name": "TaAl₃ on c-BN(110)", "semiconductor": "c-BN", "semiconductor_face": "(110)", "contact": "TaAl3", "contact_structure": "relaxed from COD 4312726", "contact_space_group": "I4/mmm", "spin": "none, so any magnetic order is left out", "terminating_element": null, "segregated_element": null, "method": "Periodic cells of alternating semiconductor and contact, each with two interfaces and its own orientation of the contact, which takes the strain. The learned potential PET-MAD chose each cell's endings and arrangement. Our DFT code then relaxed all but the semiconductor's middle in r²SCAN (PAW, 480 eV). A barrier joins r²SCAN's Fermi level to the bulk's HSE06 band edges through the electrostatic potential in that middle, with spin–orbit coupling in the valence edge. It and the interface energy are means of the cell's two interfaces. The interface energy is against the bulk semiconductor and the strained contact, whose strain energy is the learned potential's, at the chemical potentials given, which are in the middle of any range that is left free, and against the pure element for any added atoms. That with no reservoir has each cell at the potentials that favour it least, of those that the two crystals allow. A relaxation has settled once its forces are under 0.12 eV/Å and the next step promises under 0.03 eV, or once they are under 0.35 eV/Å and two steps have gained under 0.03 eV.", "check_against_measurements": {"summary": "This method failed its comparison with measurements on such contacts. Against published electron barriers of 13 contacts on GaN and AlN, it was 1.16 eV off (root mean square), though studies of n-type and p-type layers differ by more than that among themselves. Within one study, the difference between two contacts was 1.00 eV off, which is worse than the 0.42 eV of predicting none. AlGaN₂, BN, most compounds and interface energies are unchecked. That comparison came before the search was made to favour stoichiometric faces, and a rerun of most of its cases was still worse than predicting none. The calculated gaps of GaN and AlN are 3.15 and 5.61 eV, against a measured 3.43 (Liu et al., MRS Proceedings) and 6.02 (Physical Review B 82, 075208, 2010). So these values are this method's, and aren't known to be a real contact's.", "properties": {}}, "notes": ["every interface is clean and at 0 K; the search lets the outer 3 to 4 Å of each crystal mix, which for a reactive metal can take up most or all of the contact, as that may be only 11 Å thick", "the search is short and can miss the lowest arrangement, and the barriers have no image lowering or band bending", "the k-mesh is shifted to leave out the zone's centre, so states at a band's very edge aren't sampled; a negative barrier means that the Fermi level lies in the band, and its size is rough", "VASP supplied the band edges' small steps from the k-mesh to the true extrema, and the spin–orbit shift", "in choosing the cells, any more or less N than a stoichiometric face has was priced at whichever end of the semiconductor's range of chemical potentials favours it least"], "electron_barrier_eV": 2.73, "hole_barrier_eV": 3.05, "hse06_band_gap_eV": 5.78, "interface_energy_J_per_m2": 3.44, "interface_energy_with_no_reservoir_J_per_m2": 3.61, "values_are": "means over the cells", "cells_without_a_result": 0, "barrier_standard_error_eV": 0.24, "barrier_standard_error_is": "from the difference between a cell's two interfaces", "chemical_potentials_against_the_elements_eV": {"B": -1.32, "N": -1.32, "Ta": -0.74, "Al": -0.25}, "cells": [{"contact_face": "(112)", "contact_strains_percent": [1.3, -0.1], "area_angstrom2": 55.4, "formula": "Al36B96N96Ta12", "electron_barrier_eV": 2.48, "hole_barrier_eV": 3.31, "interface_energy_J_per_m2": 3.42, "k_mesh": [6, 4, 1], "largest_force_eV_per_angstrom": 0.207, "relaxation_settled": true, "thickest_mixed_layer_angstrom": 0.0, "contact_atoms": 48, "contact_atoms_over_3.6_angstrom_from_the_semiconductors": 32, "structure_from_the_learned_potential": {"lattice_angstrom": [[5.11, 0.0, 0.0], [0.0, 10.84, 0.0], [1.081, 4.507, 34.369]], "species": ["Al", "Al", "Al", "Al", "Al", "Al", "Ta", "Ta", "Al", "Ta", "Al", "Al", "Al", "Ta", "Al", "Al", "N", "N", "N", "B", "B", "B", "N", "N", "B", "N", "B", "B", "N", "B", "N", "B", "N", "N", "B", "B", "N", "B", "N", "B", "N", "N", "B", "B", "N", "N", "B", "B", "N", "N", "B", "B", "B", "N", "N", "B", "B", "B", "N", "N", "N", "B", "B", "N", "B", "N", "B", "N", "B", "N", "N", "B", "B", "N", "N", "B", "N", "N", "N", "N", "N", "N", "B", "B", "B", "B", "B", "B", "N", "N", "N", "N", "N", "N", "B", "B", "B", "B", "B", "B", "N", "N", "N", "N", "N", "N", "B", "B", "B", "B", "B", "B", "N", "N", "N", "N", "N", "N", "B", "B", "B", "B", "B", "B", "N", "N", "N", "N", "N", "N", "B", "B", "B", "B", "B", "B", "N", "N", "N", "N", "N", "N", "B", "B", "B", "B", "B", "B", "B", "N", "N", "B", "N", "N", "B", "N", "N", "B", "B", "B", "N", "B", "B", "N", "B", "B", "N", "N", "N", "N", "B", "B", "B", "B", "N", "N", "N", "N", "B", "B", "B", "B", "N", "N", "B", "B", "B", "B", "N", "N", "N", "N", "B", "N", "N", "B", "B", "B", "N", "N", "B", "N", "B", "B", "B", "N", "N", "N", "Al", "Al", "Ta", "Al", "Al", "Al", "Ta", "Al", "Ta", "Ta", "Al", "Al", "Al", "Al", "Al", "Al", "Al", "Al", "Al", "Al", "Al", "Al", "Ta", "Ta", "Al", "Al", "Al", "Al", "Al", "Al", "Ta", "Ta"], "cartesian_positions_angstrom": [[3.601, 8.398, -13.846], [1.01, 9.76, -13.859], [3.612, 0.25, -13.809], [1.076, 4.336, -13.785], [3.621, 5.702, -13.756], [3.632, 2.996, -13.752], [1.056, 7.031, -13.723], [1.075, 1.641, -13.659], [0.016, 8.454, -11.634], [2.504, 9.678, -11.627], [2.75, 1.63, -11.507], [0.015, 5.679, -11.496], [5.048, 0.216, -11.465], [2.539, 4.414, -11.467], [0.009, 3.086, -11.431], [2.603, 7.118, -11.412], [2.558, 6.215, -9.618], [5.114, 6.226, -9.58], [2.551, 2.667, -9.576], [3.836, 5.38, -9.534], [1.274, 9.14, -9.543], [1.282, 5.385, -9.532], [0.014, 2.637, -9.516], [-0.005, 10.002, -9.518], [3.821, 9.164, -9.515], [2.548, 9.946, -9.499], [3.847, 1.83, -9.458], [1.287, 1.943, -9.289], [3.838, 8.105, -8.367], [5.107, 7.206, -8.361], [1.267, 8.1, -8.36], [2.555, 7.229, -8.333], [3.837, 4.469, -8.289], [1.277, 4.469, -8.286], [2.56, 0.002, -8.272], [0.0, 3.604, -8.255], [3.83, 0.886, -8.269], [5.105, -0.002, -8.258], [1.284, 0.886, -8.258], [2.562, 3.614, -8.246], [2.549, 6.315, -7.05], [0.001, 6.318, -7.048], [3.833, 9.02, -7.025], [1.273, 9.019, -7.025], [2.551, 9.917, -7.019], [5.11, 9.919, -7.015], [1.272, 5.417, -7.013], [3.836, 5.424, -7.009], [-0.003, 2.697, -6.996], [2.548, 2.702, -6.993], [3.828, 1.8, -6.98], [1.273, 1.808, -6.951], [-0.001, 7.224, -5.756], [1.275, 8.124, -5.761], [3.826, 8.12, -5.76], [2.549, 7.224, -5.755], [2.554, -0.017, -5.732], [-0.002, -0.018, -5.729], [1.272, 4.519, -5.742], [3.832, 4.521, -5.737], [3.832, 0.889, -5.732], [2.553, 3.626, -5.721], [-0.003, 3.617, -5.728], [1.274, 0.889, -5.726], [1.278, 9.02, -4.469], [5.107, 6.32, -4.477], [3.832, 9.029, -4.471], [0.005, 9.918, -4.468], [1.276, 5.423, -4.467], [2.548, 9.92, -4.47], [2.556, 6.318, -4.479], [3.834, 5.424, -4.462], [3.827, 1.804, -4.46], [2.552, 2.705, -4.467], [5.109, 2.699, -4.47], [1.28, 1.803, -4.456], [3.832, 4.517, -3.194], [3.832, 8.13, -3.194], [3.832, 0.903, -3.194], [1.278, 4.517, -3.194], [1.278, 8.13, -3.194], [1.278, 0.903, -3.194], [0.0, 7.227, -3.194], [0.0, 0.0, -3.194], [0.0, 3.613, -3.194], [2.555, 7.227, -3.194], [2.555, 0.0, -3.194], [2.555, 3.613, -3.194], [0.0, 6.323, -1.916], [0.0, 9.936, -1.916], [0.0, 2.71, -1.916], [2.555, 6.323, -1.916], [2.555, 9.936, -1.916], [2.555, 2.71, -1.916], [1.278, 9.033, -1.916], [1.278, 1.807, -1.916], [1.278, 5.42, -1.916], [3.832, 9.033, -1.916], [3.832, 1.807, -1.916], [3.832, 5.42, -1.916], [1.278, 8.13, -0.639], [1.278, 0.903, -0.639], [1.278, 4.517, -0.639], [3.832, 8.13, -0.639], [3.832, 0.903, -0.639], [3.832, 4.517, -0.639], [2.555, 0.0, -0.639], [2.555, 3.613, -0.639], [2.555, 7.227, -0.639], [5.11, 0.0, -0.639], [5.11, 3.613, -0.639], [5.11, 7.227, -0.639], [2.555, 9.936, 0.639], [2.555, 2.71, 0.639], [2.555, 6.323, 0.639], [0.0, 9.936, 0.639], [0.0, 2.71, 0.639], [0.0, 6.323, 0.639], [3.832, 1.807, 0.639], [3.832, 5.42, 0.639], [3.832, 9.033, 0.639], [1.278, 1.807, 0.639], [1.278, 5.42, 0.639], [1.278, 9.033, 0.639], [3.832, 0.903, 1.916], [3.832, 4.517, 1.916], [3.832, 8.13, 1.916], [1.278, 0.903, 1.916], [1.278, 4.517, 1.916], [1.278, 8.13, 1.916], [0.0, 3.613, 1.916], [0.0, 7.227, 1.916], [0.0, 0.0, 1.916], [2.555, 3.613, 1.916], [2.555, 7.227, 1.916], [2.555, 0.0, 1.916], [0.0, 2.71, 3.194], [0.0, 6.323, 3.194], [0.0, 9.936, 3.194], [2.555, 2.71, 3.194], [2.555, 6.323, 3.194], [2.555, 9.936, 3.194], [1.278, 5.42, 3.194], [1.278, 9.033, 3.194], [1.278, 1.807, 3.194], [3.832, 5.42, 3.194], [3.832, 9.033, 3.194], [3.832, 1.807, 3.194], [2.556, 3.617, 4.454], [3.83, 0.888, 4.471], [3.835, 4.509, 4.466], [0.001, 3.61, 4.462], [1.278, 0.89, 4.469], [1.276, 4.511, 4.468], [5.109, 7.228, 4.464], [3.835, 8.126, 4.478], [1.274, 8.122, 4.476], [2.557, 7.232, 4.463], [0.001, -0.004, 4.466], [2.554, -0.009, 4.474], [2.555, 2.703, 5.723], [3.833, 1.796, 5.731], [1.28, 1.792, 5.734], [0.001, 2.699, 5.735], [1.279, 5.434, 5.726], [3.832, 5.432, 5.722], [0.001, 6.332, 5.738], [2.553, 6.338, 5.74], [0.003, 9.935, 5.757], [2.553, 9.932, 5.764], [1.28, 9.032, 5.752], [3.832, 9.036, 5.755], [2.55, 3.62, 6.95], [0.001, 3.616, 6.976], [3.827, 4.51, 6.992], [1.277, 4.515, 6.999], [1.277, 0.885, 7.021], [3.828, 0.886, 7.015], [2.556, 7.232, 7.013], [-0.001, 7.23, 7.009], [-0.002, -0.014, 7.03], [2.556, -0.014, 7.028], [3.832, 8.126, 7.044], [1.278, 8.129, 7.05], [1.275, 5.421, 8.255], [3.828, 5.415, 8.259], [3.836, 1.814, 8.255], [1.27, 1.808, 8.274], [2.542, 2.698, 8.256], [0.003, 2.696, 8.259], [2.552, 6.286, 8.285], [-0.002, 6.275, 8.286], [1.282, 9.035, 8.338], [2.562, 9.911, 8.364], [0.0, 9.91, 8.369], [3.835, 9.015, 8.364], [2.551, 3.749, 9.293], [5.096, 3.642, 9.448], [1.284, 0.908, 9.497], [3.834, 0.984, 9.518], [0.005, 0.132, 9.522], [3.818, 4.45, 9.52], [2.556, 7.194, 9.536], [-0.002, 7.189, 9.532], [2.563, 0.112, 9.545], [3.831, 8.038, 9.588], [1.286, 4.468, 9.58], [1.277, 8.026, 9.625], [1.237, 8.918, 11.421], [3.829, 4.892, 11.434], [1.298, 6.219, 11.472], [3.907, 2.013, 11.451], [3.824, 7.485, 11.506], [1.081, 3.435, 11.504], [1.325, 0.637, 11.626], [3.821, 10.248, 11.638], [2.758, 3.438, 13.641], [2.786, 8.831, 13.74], [0.206, 4.801, 13.742], [0.223, 7.503, 13.77], [2.772, 6.136, 13.788], [0.221, 2.048, 13.792], [2.832, 0.716, 13.846], [0.239, 10.196, 13.85], [4.26, 8.838, 16.053], [4.231, 3.429, 15.987], [1.736, 10.191, 16.074], [1.711, 4.776, 16.008], [1.719, 7.486, 16.048], [1.716, 2.078, 16.028], [4.282, 6.132, 16.055], [4.292, 0.719, 16.086], [0.685, 6.136, 18.35], [0.681, 0.714, 18.34], [3.208, 7.48, 18.349], [3.186, 2.069, 18.301], [3.192, 4.788, 18.307], [3.212, 10.197, 18.351], [0.619, 3.431, 18.267], [0.643, 8.841, 18.327]]}, "structure_relaxed_in_r2scan": {"lattice_angstrom": [[5.11, 0.0, 0.0], [0.0, 10.84, 0.0], [1.006, 4.516, 34.352]], "species": ["Al", "Al", "Al", "Al", "Al", "Al", "Ta", "Ta", "Al", "Ta", "Al", "Al", "Al", "Ta", "Al", "Al", "N", "N", "N", "B", "B", "B", "N", "N", "B", "N", "B", "B", "N", "B", "N", "B", "N", "N", "B", "B", "N", "B", "N", "B", "N", "N", "B", "B", "N", "N", "B", "B", "N", "N", "B", "B", "B", "N", "N", "B", "B", "B", "N", "N", "N", "B", "B", "N", "B", "N", "B", "N", "B", "N", "N", "B", "B", "N", "N", "B", "N", "N", "N", "N", "N", "N", "B", "B", "B", "B", "B", "B", "N", "N", "N", "N", "N", "N", "B", "B", "B", "B", "B", "B", "N", "N", "N", "N", "N", "N", "B", "B", "B", "B", "B", "B", "N", "N", "N", "N", "N", "N", "B", "B", "B", "B", "B", "B", "N", "N", "N", "N", "N", "N", "B", "B", "B", "B", "B", "B", "N", "N", "N", "N", "N", "N", "B", "B", "B", "B", "B", "B", "B", "N", "N", "B", "N", "N", "B", "N", "N", "B", "B", "B", "N", "B", "B", "N", "B", "B", "N", "N", "N", "N", "B", "B", "B", "B", "N", "N", "N", "N", "B", "B", "B", "B", "N", "N", "B", "B", "B", "B", "N", "N", "N", "N", "B", "N", "N", "B", "B", "B", "N", "N", "B", "N", "B", "B", "B", "N", "N", "N", "Al", "Al", "Ta", "Al", "Al", "Al", "Ta", "Al", "Ta", "Ta", "Al", "Al", "Al", "Al", "Al", "Al", "Al", "Al", "Al", "Al", "Al", "Al", "Ta", "Ta", "Al", "Al", "Al", "Al", "Al", "Al", "Ta", "Ta"], "cartesian_positions_angstrom": [[3.612, 8.437, -13.828], [1.034, 9.824, -13.827], [3.632, 0.305, -13.758], [1.14, 4.391, -13.762], [3.636, 5.747, -13.737], [3.658, 3.044, -13.726], [1.083, 7.074, -13.717], [1.072, 1.718, -13.657], [0.007, 8.494, -11.646], [2.497, 9.692, -11.642], [2.797, 1.63, -11.503], [0.007, 5.753, -11.522], [5.029, 0.221, -11.283], [2.562, 4.477, -11.41], [0.001, 3.119, -11.408], [2.592, 7.152, -11.396], [2.544, 6.19, -9.643], [5.103, 6.235, -9.581], [2.552, 2.704, -9.599], [3.842, 5.399, -9.52], [1.264, 9.169, -9.581], [1.253, 5.406, -9.513], [0.033, 2.697, -9.511], [-0.023, 10.025, -9.505], [3.809, 9.181, -9.543], [2.543, 9.97, -9.497], [3.879, 1.848, -9.538], [1.29, 1.966, -9.338], [3.823, 8.11, -8.37], [5.103, 7.226, -8.37], [1.269, 8.114, -8.369], [2.544, 7.237, -8.346], [3.83, 4.484, -8.286], [1.279, 4.494, -8.278], [2.563, 0.038, -8.303], [0.004, 3.618, -8.275], [3.831, 0.93, -8.281], [5.096, 0.03, -8.272], [1.286, 0.923, -8.278], [2.557, 3.619, -8.278], [2.55, 6.325, -7.05], [-0.004, 6.324, -7.041], [3.828, 9.032, -7.04], [1.274, 9.032, -7.043], [2.553, 9.936, -7.029], [5.108, 9.936, -7.017], [1.273, 5.426, -7.019], [3.831, 5.425, -7.021], [0.001, 2.715, -6.993], [2.554, 2.714, -7.003], [3.833, 1.813, -7.004], [1.278, 1.822, -6.979], [-0.001, 7.226, -5.762], [1.276, 8.125, -5.762], [3.829, 8.123, -5.762], [2.551, 7.228, -5.76], [2.555, -0.011, -5.745], [-0.002, -0.01, -5.738], [1.278, 4.524, -5.738], [3.829, 4.525, -5.737], [3.832, 0.898, -5.74], [2.555, 3.62, -5.734], [-0.002, 3.622, -5.736], [1.277, 0.899, -5.738], [1.276, 9.029, -4.475], [5.108, 6.327, -4.473], [3.831, 9.03, -4.475], [0.0, 9.931, -4.466], [1.276, 5.426, -4.468], [2.552, 9.93, -4.469], [2.554, 6.326, -4.474], [3.832, 5.427, -4.466], [3.833, 1.804, -4.467], [2.554, 2.708, -4.463], [5.11, 2.713, -4.466], [1.276, 1.805, -4.463], [3.832, 4.517, -3.194], [3.832, 8.13, -3.194], [3.832, 0.903, -3.194], [1.278, 4.517, -3.194], [1.278, 8.13, -3.194], [1.278, 0.903, -3.194], [0.0, 7.227, -3.194], [0.0, 0.0, -3.194], [0.0, 3.613, -3.194], [2.555, 7.227, -3.194], [2.555, 0.0, -3.194], [2.555, 3.613, -3.194], [0.0, 6.323, -1.916], [0.0, 9.936, -1.916], [0.0, 2.71, -1.916], [2.555, 6.323, -1.916], [2.555, 9.936, -1.916], [2.555, 2.71, -1.916], [1.278, 9.033, -1.916], [1.278, 1.807, -1.916], [1.278, 5.42, -1.916], [3.832, 9.033, -1.916], [3.832, 1.807, -1.916], [3.832, 5.42, -1.916], [1.278, 8.13, -0.639], [1.278, 0.903, -0.639], [1.278, 4.517, -0.639], [3.832, 8.13, -0.639], [3.832, 0.903, -0.639], [3.832, 4.517, -0.639], [2.555, 0.0, -0.639], [2.555, 3.613, -0.639], [2.555, 7.227, -0.639], [5.11, 0.0, -0.639], [5.11, 3.613, -0.639], [5.11, 7.227, -0.639], [2.555, 9.936, 0.639], [2.555, 2.71, 0.639], [2.555, 6.323, 0.639], [0.0, 9.936, 0.639], [0.0, 2.71, 0.639], [0.0, 6.323, 0.639], [3.832, 1.807, 0.639], [3.832, 5.42, 0.639], [3.832, 9.033, 0.639], [1.278, 1.807, 0.639], [1.278, 5.42, 0.639], [1.278, 9.033, 0.639], [3.832, 0.903, 1.916], [3.832, 4.517, 1.916], [3.832, 8.13, 1.916], [1.278, 0.903, 1.916], [1.278, 4.517, 1.916], [1.278, 8.13, 1.916], [0.0, 3.613, 1.916], [0.0, 7.227, 1.916], [0.0, 0.0, 1.916], [2.555, 3.613, 1.916], [2.555, 7.227, 1.916], [2.555, 0.0, 1.916], [0.0, 2.71, 3.194], [0.0, 6.323, 3.194], [0.0, 9.936, 3.194], [2.555, 2.71, 3.194], [2.555, 6.323, 3.194], [2.555, 9.936, 3.194], [1.278, 5.42, 3.194], [1.278, 9.033, 3.194], [1.278, 1.807, 3.194], [3.832, 5.42, 3.194], [3.832, 9.033, 3.194], [3.832, 1.807, 3.194], [2.555, 3.615, 4.461], [3.832, 0.901, 4.469], [3.833, 4.52, 4.466], [-0.0, 3.614, 4.465], [1.279, 0.9, 4.471], [1.278, 4.519, 4.467], [5.111, 7.235, 4.466], [3.834, 8.134, 4.474], [1.278, 8.135, 4.477], [2.555, 7.234, 4.467], [0.001, 0.0, 4.47], [2.556, -0.001, 4.473], [2.554, 2.712, 5.738], [3.833, 1.802, 5.739], [1.276, 1.803, 5.743], [-0.001, 2.711, 5.74], [1.276, 5.434, 5.735], [3.833, 5.433, 5.733], [0.002, 6.339, 5.74], [2.554, 6.337, 5.74], [0.002, 9.94, 5.761], [2.556, 9.939, 5.763], [1.28, 9.043, 5.759], [3.834, 9.04, 5.759], [2.553, 3.633, 6.98], [-0.0, 3.624, 7.006], [3.832, 4.526, 6.991], [1.278, 4.525, 7.001], [1.279, 0.906, 7.024], [3.832, 0.905, 7.016], [2.557, 7.238, 7.022], [0.001, 7.236, 7.025], [0.004, 0.002, 7.044], [2.556, 0.001, 7.048], [3.836, 8.134, 7.036], [1.28, 8.136, 7.046], [1.276, 5.425, 8.28], [3.828, 5.423, 8.277], [3.846, 1.834, 8.274], [1.269, 1.843, 8.303], [2.546, 2.727, 8.274], [0.0, 2.734, 8.277], [2.553, 6.3, 8.276], [0.002, 6.289, 8.285], [1.287, 9.042, 8.347], [2.563, 9.918, 8.37], [0.008, 9.913, 8.37], [3.838, 9.028, 8.371], [2.542, 3.768, 9.336], [5.063, 3.65, 9.536], [1.288, 0.935, 9.496], [3.853, 0.988, 9.506], [0.022, 0.145, 9.543], [3.798, 4.498, 9.51], [2.579, 7.21, 9.513], [-0.008, 7.204, 9.52], [2.566, 0.132, 9.582], [3.839, 8.038, 9.583], [1.281, 4.507, 9.599], [1.289, 7.995, 9.645], [1.239, 8.953, 11.402], [3.83, 4.926, 11.405], [1.271, 6.282, 11.413], [3.912, 2.025, 11.279], [3.829, 7.558, 11.529], [1.034, 3.435, 11.497], [1.332, 0.653, 11.641], [3.825, 10.295, 11.647], [2.756, 3.523, 13.643], [2.753, 8.879, 13.728], [0.173, 4.85, 13.723], [0.202, 7.551, 13.754], [2.693, 6.198, 13.77], [0.193, 2.108, 13.742], [2.796, 0.786, 13.82], [0.22, 10.238, 13.83], [4.242, 8.898, 16.035], [4.206, 3.49, 15.986], [1.691, 10.264, 16.069], [1.67, 4.838, 16.01], [1.674, 7.542, 16.048], [1.668, 2.152, 16.015], [4.235, 6.192, 16.049], [4.242, 0.78, 16.071], [0.623, 6.194, 18.342], [0.604, 0.776, 18.34], [3.169, 7.543, 18.339], [3.145, 2.14, 18.285], [3.159, 4.859, 18.307], [3.175, 10.255, 18.331], [0.59, 3.489, 18.27], [0.609, 8.905, 18.314]]}}, {"contact_face": "(101)", "contact_strains_percent": [4.5, -1.2], "area_angstrom2": 36.9, "formula": "Al26B60N61Ta8", "electron_barrier_eV": 2.61, "hole_barrier_eV": 3.17, "interface_energy_J_per_m2": 3.28, "rough_electron_barriers_at_the_semiconductors_upper_and_lower_faces_from_the_field_in_its_middle_eV": [2.16, 3.06], "k_mesh": [6, 4, 1], "largest_force_eV_per_angstrom": 0.167, "relaxation_settled": true, "thickest_mixed_layer_angstrom": 0.1, "contact_atoms": 34, "contact_atoms_over_3.6_angstrom_from_the_semiconductors": 21, "structure_from_the_learned_potential": {"lattice_angstrom": [[-5.11, 0.0, 0.0], [-2.555, -7.227, 0.0], [0.032, 1.131, 34.691]], "species": ["Ta", "Ta", "Al", "Al", "Al", "Al", "Al", "N", "Al", "B", "N", "N", "N", "N", "B", "B", "B", "N", "B", "N", "N", "B", "B", "B", "N", "B", "N", "N", "N", "N", "B", "B", "B", "N", "B", "B", "N", "N", "B", "B", "N", "N", "N", "N", "N", "B", "B", "B", "B", "N", "N", "N", "N", "B", "B", "B", "B", "N", "N", "N", "N", "B", "B", "B", "B", "N", "N", "N", "N", "B", "B", "B", "B", "N", "N", "N", "N", "B", "B", "B", "B", "N", "N", "N", "N", "B", "B", "B", "B", "B", "B", "B", "N", "B", "N", "N", "N", "N", "B", "N", "N", "B", "N", "B", "B", "B", "B", "B", "B", "N", "N", "N", "N", "B", "B", "B", "N", "N", "B", "N", "N", "B", "B", "N", "B", "N", "B", "N", "N", "Al", "Al", "Ta", "Ta", "Al", "Al", "Al", "Al", "Al", "Al", "Ta", "Ta", "Al", "Al", "Al", "Al", "Al", "Al", "Ta", "Ta", "Al", "Al", "Al", "Al", "Al", "Al"], "cartesian_positions_angstrom": [[-1.88, -2.394, -12.489], [-3.061, -6.047, -12.481], [-5.546, -7.134, -11.661], [-4.326, -3.41, -11.469], [-5.37, -0.954, -10.851], [-6.695, -4.462, -10.736], [-3.933, -5.669, -9.99], [-5.059, -4.245, -9.814], [-2.611, -1.858, -9.767], [-5.11, -3.561, -8.453], [-3.782, -2.729, -8.3], [-1.33, -2.736, -8.299], [-3.828, -6.379, -8.263], [-6.413, -6.382, -8.266], [-5.15, -7.18, -8.232], [-2.536, -7.091, -8.089], [-2.557, -3.48, -8.03], [-5.114, -4.524, -7.079], [-6.371, -5.43, -7.053], [-5.116, -0.949, -7.056], [-2.565, -4.552, -7.028], [-3.833, -1.822, -7.018], [-3.862, -5.416, -7.009], [-1.29, -1.817, -7.019], [-2.564, -0.937, -7.017], [-5.12, -3.621, -5.768], [-1.288, -2.718, -5.752], [-6.388, -6.323, -5.749], [-3.844, -6.328, -5.746], [-3.843, -2.716, -5.752], [-5.117, -7.225, -5.728], [-2.558, -7.22, -5.716], [-2.564, -3.611, -5.701], [-5.112, -4.52, -4.486], [-1.278, -1.808, -4.467], [-6.388, -5.423, -4.464], [-2.559, -0.908, -4.472], [-5.112, -0.906, -4.47], [-3.836, -5.422, -4.461], [-3.836, -1.811, -4.465], [-2.558, -4.52, -4.464], [-6.387, -6.323, -3.194], [-3.832, -6.323, -3.194], [-3.832, -2.71, -3.194], [-1.278, -2.71, -3.194], [-5.11, -3.613, -3.194], [-2.555, -3.613, -3.194], [-2.555, 0.0, -3.194], [0.0, 0.0, -3.194], [-5.11, -4.517, -1.916], [-2.555, -4.517, -1.916], [-2.555, -0.903, -1.916], [-5.11, -0.903, -1.916], [-3.832, -1.807, -1.916], [-1.278, -1.807, -1.916], [-3.832, -5.42, -1.916], [-6.387, -5.42, -1.916], [-3.832, -2.71, -0.639], [-1.278, -2.71, -0.639], [-3.832, -6.323, -0.639], [-6.387, -6.323, -0.639], [-2.555, 0.0, -0.639], [0.0, 0.0, -0.639], [-2.555, -3.613, -0.639], [-5.11, -3.613, -0.639], [-2.555, -0.903, 0.639], [-5.11, -0.903, 0.639], [-2.555, -4.517, 0.639], [-5.11, -4.517, 0.639], [-3.832, -5.42, 0.639], [-6.387, -5.42, 0.639], [-1.278, -1.807, 0.639], [-3.832, -1.807, 0.639], [-3.832, -6.323, 1.916], [-6.387, -6.323, 1.916], [-1.278, -2.71, 1.916], [-3.832, -2.71, 1.916], [-2.555, -3.613, 1.916], [-5.11, -3.613, 1.916], [0.0, 0.0, 1.916], [-2.555, 0.0, 1.916], [-2.555, -4.517, 3.194], [-5.11, -4.517, 3.194], [-5.11, -0.903, 3.194], [-2.555, -0.903, 3.194], [-1.278, -1.807, 3.194], [-3.832, -1.807, 3.194], [-6.387, -5.42, 3.194], [-3.832, -5.42, 3.194], [-5.11, -3.61, 4.46], [-2.557, -3.612, 4.463], [-5.108, -7.226, 4.468], [-1.28, -2.709, 4.468], [-2.554, -7.225, 4.465], [-6.386, -6.321, 4.467], [-3.833, -6.322, 4.474], [-3.833, -2.704, 4.474], [-2.559, -4.517, 5.753], [-1.28, -1.81, 5.734], [-5.109, -4.519, 5.748], [-5.114, -0.908, 5.754], [-6.391, -5.422, 5.73], [-2.555, -0.909, 5.759], [-3.833, -1.805, 5.739], [-3.83, -5.423, 5.74], [-5.113, -3.606, 6.974], [-2.564, -3.621, 7.009], [-5.109, -7.232, 7.008], [-7.668, -7.238, 7.013], [-6.389, -6.344, 7.007], [-3.838, -2.716, 7.034], [-1.286, -2.723, 7.029], [-3.833, -6.339, 7.032], [-6.407, -5.445, 8.266], [-3.838, -1.797, 8.3], [-1.289, -1.803, 8.293], [-5.113, -4.565, 8.292], [-2.559, -4.542, 8.306], [-3.822, -5.434, 8.315], [-5.124, -0.93, 8.321], [-2.563, -0.939, 8.35], [-5.102, -3.516, 9.292], [-5.101, -7.115, 9.486], [-6.402, -6.347, 9.5], [-2.542, -3.618, 9.517], [-3.845, -6.341, 9.556], [-2.594, -7.184, 9.574], [-1.239, -2.778, 9.574], [-3.861, -2.777, 9.6], [-5.13, -1.928, 11.063], [-6.474, -5.66, 11.217], [-2.459, -3.084, 11.738], [-3.789, -6.82, 11.795], [-4.95, -4.137, 12.628], [-3.667, -0.544, 12.723], [-2.482, -5.188, 13.557], [-1.099, -1.624, 13.573], [-3.607, -2.661, 14.422], [-4.904, -6.256, 14.415], [-6.099, -3.714, 15.26], [-4.819, -0.084, 15.289], [-2.197, -1.133, 16.16], [-3.477, -4.755, 16.163], [-4.705, -2.202, 17.012], [-5.971, -5.81, 17.025], [-2.087, -3.262, 17.879], [-3.357, -6.871, 17.886], [-4.564, -4.3, 18.761], [-3.296, -0.704, 18.756], [-0.686, -1.746, 19.62], [-1.928, -5.346, 19.637], [-3.177, -2.816, 20.504], [-4.439, -6.412, 20.47], [-5.667, -3.816, 21.391], [-4.413, -0.259, 21.325]]}, "structure_relaxed_in_r2scan": {"lattice_angstrom": [[-5.11, 0.0, 0.0], [-2.555, -7.227, 0.0], [-0.077, 1.216, 34.636]], "species": ["Ta", "Ta", "Al", "Al", "Al", "Al", "Al", "N", "Al", "B", "N", "N", "N", "N", "B", "B", "B", "N", "B", "N", "N", "B", "B", "B", "N", "B", "N", "N", "N", "N", "B", "B", "B", "N", "B", "B", "N", "N", "B", "B", "N", "N", "N", "N", "N", "B", "B", "B", "B", "N", "N", "N", "N", "B", "B", "B", "B", "N", "N", "N", "N", "B", "B", "B", "B", "N", "N", "N", "N", "B", "B", "B", "B", "N", "N", "N", "N", "B", "B", "B", "B", "N", "N", "N", "N", "B", "B", "B", "B", "B", "B", "B", "N", "B", "N", "N", "N", "N", "B", "N", "N", "B", "N", "B", "B", "B", "B", "B", "B", "N", "N", "N", "N", "B", "B", "B", "N", "N", "B", "N", "N", "B", "B", "N", "B", "N", "B", "N", "N", "Al", "Al", "Ta", "Ta", "Al", "Al", "Al", "Al", "Al", "Al", "Ta", "Ta", "Al", "Al", "Al", "Al", "Al", "Al", "Ta", "Ta", "Al", "Al", "Al", "Al", "Al", "Al"], "cartesian_positions_angstrom": [[-1.859, -2.354, -12.419], [-3.051, -5.999, -12.442], [-5.501, -7.103, -11.611], [-4.319, -3.392, -11.44], [-5.33, -0.854, -10.655], [-6.655, -4.499, -10.708], [-3.955, -5.674, -9.96], [-5.036, -4.203, -9.796], [-2.562, -1.837, -9.694], [-5.095, -3.531, -8.434], [-3.76, -2.711, -8.291], [-1.33, -2.724, -8.29], [-3.83, -6.344, -8.24], [-6.411, -6.352, -8.272], [-5.147, -7.132, -8.252], [-2.538, -7.161, -8.258], [-2.548, -3.468, -7.998], [-5.108, -4.5, -7.07], [-6.371, -5.42, -7.074], [-5.112, -0.929, -7.052], [-2.556, -4.54, -7.012], [-3.827, -1.788, -7.028], [-3.854, -5.405, -7.032], [-1.282, -1.789, -7.03], [-2.557, -0.902, -7.016], [-5.113, -3.611, -5.773], [-1.28, -2.705, -5.741], [-6.388, -6.318, -5.744], [-3.834, -6.314, -5.741], [-3.834, -2.704, -5.741], [-5.112, -7.211, -5.742], [-2.555, -7.217, -5.756], [-2.556, -3.599, -5.709], [-5.11, -4.516, -4.478], [-1.276, -1.804, -4.471], [-6.385, -5.421, -4.476], [-2.555, -0.902, -4.468], [-5.112, -0.9, -4.473], [-3.836, -5.42, -4.471], [-3.836, -1.802, -4.469], [-2.556, -4.517, -4.464], [-6.387, -6.323, -3.194], [-3.832, -6.323, -3.194], [-3.832, -2.71, -3.194], [-1.278, -2.71, -3.194], [-5.11, -3.613, -3.194], [-2.555, -3.613, -3.194], [-2.555, 0.0, -3.194], [0.0, 0.0, -3.194], [-5.11, -4.517, -1.916], [-2.555, -4.517, -1.916], [-2.555, -0.903, -1.916], [-5.11, -0.903, -1.916], [-3.832, -1.807, -1.916], [-1.278, -1.807, -1.916], [-3.832, -5.42, -1.916], [-6.387, -5.42, -1.916], [-3.832, -2.71, -0.639], [-1.278, -2.71, -0.639], [-3.832, -6.323, -0.639], [-6.387, -6.323, -0.639], [-2.555, 0.0, -0.639], [0.0, 0.0, -0.639], [-2.555, -3.613, -0.639], [-5.11, -3.613, -0.639], [-2.555, -0.903, 0.639], [-5.11, -0.903, 0.639], [-2.555, -4.517, 0.639], [-5.11, -4.517, 0.639], [-3.832, -5.42, 0.639], [-6.387, -5.42, 0.639], [-1.278, -1.807, 0.639], [-3.832, -1.807, 0.639], [-3.832, -6.323, 1.916], [-6.387, -6.323, 1.916], [-1.278, -2.71, 1.916], [-3.832, -2.71, 1.916], [-2.555, -3.613, 1.916], [-5.11, -3.613, 1.916], [0.0, 0.0, 1.916], [-2.555, 0.0, 1.916], [-2.555, -4.517, 3.194], [-5.11, -4.517, 3.194], [-5.11, -0.903, 3.194], [-2.555, -0.903, 3.194], [-1.278, -1.807, 3.194], [-3.832, -1.807, 3.194], [-6.387, -5.42, 3.194], [-3.832, -5.42, 3.194], [-5.109, -3.614, 4.466], [-2.556, -3.615, 4.467], [-5.109, -7.227, 4.47], [-1.278, -2.712, 4.469], [-2.553, -7.229, 4.468], [-6.386, -6.324, 4.467], [-3.831, -6.327, 4.47], [-3.832, -2.711, 4.472], [-2.555, -4.52, 5.748], [-1.277, -1.811, 5.744], [-5.107, -4.524, 5.743], [-5.11, -0.91, 5.746], [-6.389, -5.428, 5.74], [-2.554, -0.912, 5.75], [-3.832, -1.809, 5.749], [-3.828, -5.43, 5.747], [-5.11, -3.607, 6.988], [-2.556, -3.618, 7.024], [-5.105, -7.232, 7.027], [-7.664, -7.234, 7.022], [-6.386, -6.334, 7.008], [-3.832, -2.714, 7.032], [-1.279, -2.715, 7.02], [-3.828, -6.332, 7.027], [-6.399, -5.439, 8.279], [-3.827, -1.79, 8.323], [-1.279, -1.793, 8.305], [-5.107, -4.537, 8.291], [-2.549, -4.528, 8.307], [-3.822, -5.417, 8.323], [-5.114, -0.917, 8.313], [-2.555, -0.926, 8.347], [-5.094, -3.504, 9.322], [-5.1, -7.124, 9.552], [-6.401, -6.33, 9.498], [-2.523, -3.622, 9.55], [-3.852, -6.322, 9.527], [-2.597, -7.151, 9.565], [-1.228, -2.751, 9.557], [-3.847, -2.764, 9.612], [-5.205, -1.792, 11.02], [-6.538, -5.474, 11.165], [-2.556, -2.975, 11.738], [-3.861, -6.696, 11.725], [-5.046, -3.995, 12.658], [-3.746, -0.396, 12.706], [-2.579, -5.079, 13.534], [-1.18, -1.478, 13.534], [-3.693, -2.529, 14.434], [-4.976, -6.149, 14.423], [-6.192, -3.591, 15.235], [-4.896, 0.033, 15.27], [-2.287, -1.01, 16.158], [-3.566, -4.63, 16.167], [-4.809, -2.075, 17.021], [-6.078, -5.678, 17.028], [-2.179, -3.136, 17.886], [-3.446, -6.752, 17.884], [-4.655, -4.181, 18.752], [-3.386, -0.578, 18.741], [-0.782, -1.615, 19.628], [-2.023, -5.231, 19.635], [-3.284, -2.664, 20.508], [-4.546, -6.295, 20.472], [-5.764, -3.684, 21.379], [-4.532, -0.128, 21.367]]}}, {"contact_face": "(101)", "contact_strains_percent": [4.8, -1.6], "area_angstrom2": 55.4, "formula": "Al39B96N96Ta12", "electron_barrier_eV": 3.1, "hole_barrier_eV": 2.68, "interface_energy_J_per_m2": 3.62, "rough_electron_barriers_at_the_semiconductors_upper_and_lower_faces_from_the_field_in_its_middle_eV": [3.68, 2.52], "k_mesh": [6, 4, 1], "largest_force_eV_per_angstrom": 0.347, "relaxation_settled": true, "thickest_mixed_layer_angstrom": 0.0, "contact_atoms": 51, "contact_atoms_over_3.6_angstrom_from_the_semiconductors": 33, "structure_from_the_learned_potential": {"lattice_angstrom": [[5.11, 0.0, 0.0], [0.0, 10.84, 0.0], [-0.067, 4.552, 35.728]], "species": ["Al", "Al", "Al", "Al", "Al", "Al", "Ta", "Ta", "Ta", "Al", "Al", "Al", "N", "N", "B", "N", "N", "B", "B", "N", "N", "B", "B", "B", "B", "N", "N", "N", "N", "B", "B", "B", "N", "N", "B", "B", "N", "N", "B", "N", "N", "B", "N", "B", "N", "B", "B", "B", "N", "B", "B", "N", "B", "N", "N", "B", "B", "N", "N", "B", "B", "N", "N", "N", "B", "N", "B", "B", "N", "B", "B", "N", "N", "N", "N", "N", "N", "N", "B", "B", "B", "B", "B", "B", "N", "N", "N", "N", "N", "N", "B", "B", "B", "B", "B", "B", "N", "N", "N", "N", "N", "N", "B", "B", "B", "B", "B", "B", "N", "N", "N", "N", "N", "N", "B", "B", "B", "B", "B", "B", "N", "N", "N", "N", "N", "N", "B", "B", "B", "B", "B", "B", "N", "N", "N", "N", "N", "N", "B", "B", "B", "B", "B", "B", "N", "N", "N", "N", "B", "N", "B", "B", "B", "N", "B", "B", "N", "N", "B", "N", "N", "N", "B", "B", "N", "B", "B", "B", "B", "B", "N", "B", "N", "N", "B", "N", "N", "B", "B", "N", "B", "N", "N", "B", "B", "B", "N", "B", "B", "N", "N", "N", "B", "B", "B", "B", "N", "N", "N", "N", "N", "N", "B", "B", "Al", "Al", "Al", "Al", "Al", "Al", "Al", "Al", "Al", "Ta", "Ta", "Ta", "Al", "Al", "Al", "Al", "Al", "Al", "Al", "Al", "Al", "Ta", "Ta", "Ta", "Al", "Al", "Al", "Al", "Al", "Al", "Al", "Al", "Al", "Ta", "Ta", "Ta", "Al", "Al", "Al"], "cartesian_positions_angstrom": [[4.485, 0.187, -13.586], [2.841, 7.419, -13.58], [1.114, 3.841, -13.57], [0.411, 8.496, -12.697], [3.865, 4.872, -12.63], [2.148, 1.229, -12.631], [2.946, 9.457, -11.826], [4.822, 2.26, -11.786], [1.373, 5.928, -11.733], [2.269, 3.374, -11.198], [0.43, 10.61, -11.181], [3.903, 7.086, -11.105], [5.097, 6.234, -9.606], [2.598, 6.235, -9.578], [3.849, 9.04, -9.577], [2.573, 9.877, -9.575], [5.079, 2.7, -9.548], [3.82, 1.886, -9.517], [1.302, 5.384, -9.511], [0.049, 9.859, -9.51], [2.508, 2.676, -9.491], [1.214, 1.896, -9.474], [1.327, 9.118, -9.404], [3.846, 5.506, -9.301], [2.566, -0.004, -8.345], [3.831, 0.866, -8.337], [1.29, 8.059, -8.338], [1.263, 0.862, -8.33], [3.844, 8.08, -8.32], [0.008, 7.208, -8.291], [5.109, 3.595, -8.298], [2.566, 7.208, -8.29], [1.275, 4.481, -8.287], [3.826, 4.464, -8.294], [5.104, -0.027, -8.294], [2.533, 3.578, -8.256], [2.554, 9.922, -7.044], [-0.001, 6.302, -7.025], [3.831, 1.778, -7.017], [2.559, 6.302, -7.02], [-0.001, 2.679, -7.029], [3.831, 9.021, -7.021], [0.0, 9.912, -7.018], [1.276, 5.406, -7.001], [2.554, 2.68, -7.006], [1.278, 1.781, -7.008], [1.283, 9.029, -6.995], [3.832, 5.413, -6.968], [3.831, 0.892, -5.754], [2.555, -0.009, -5.744], [5.11, 7.225, -5.738], [1.28, 8.124, -5.751], [2.56, 7.224, -5.733], [1.277, 4.504, -5.752], [3.834, 8.127, -5.755], [0.002, 3.594, -5.737], [2.556, 3.598, -5.728], [1.274, 0.891, -5.749], [3.835, 4.508, -5.739], [-0.003, -0.012, -5.736], [3.831, 1.8, -4.466], [2.552, 6.319, -4.47], [-0.001, 6.32, -4.472], [5.106, 2.701, -4.467], [3.833, 9.033, -4.465], [2.555, 9.933, -4.471], [1.277, 5.414, -4.469], [1.28, 9.034, -4.46], [2.554, 2.702, -4.464], [3.832, 5.42, -4.458], [1.276, 1.802, -4.463], [5.111, 9.933, -4.467], [3.832, 4.517, -3.194], [3.832, 8.13, -3.194], [3.832, 0.903, -3.194], [1.278, 4.517, -3.194], [1.278, 8.13, -3.194], [1.278, 0.903, -3.194], [0.0, 7.227, -3.194], [0.0, 0.0, -3.194], [0.0, 3.613, -3.194], [2.555, 7.227, -3.194], [2.555, 0.0, -3.194], [2.555, 3.613, -3.194], [0.0, 6.323, -1.916], [0.0, 9.936, -1.916], [0.0, 2.71, -1.916], [2.555, 6.323, -1.916], [2.555, 9.936, -1.916], [2.555, 2.71, -1.916], [1.278, 9.033, -1.916], [1.278, 1.807, -1.916], [1.278, 5.42, -1.916], [3.832, 9.033, -1.916], [3.832, 1.807, -1.916], [3.832, 5.42, -1.916], [1.278, 8.13, -0.639], [1.278, 0.903, -0.639], [1.278, 4.517, -0.639], [3.832, 8.13, -0.639], [3.832, 0.903, -0.639], [3.832, 4.517, -0.639], [2.555, 0.0, -0.639], [2.555, 3.613, -0.639], [2.555, 7.227, -0.639], [5.11, 0.0, -0.639], [5.11, 3.613, -0.639], [5.11, 7.227, -0.639], [2.555, 9.936, 0.639], [2.555, 2.71, 0.639], [2.555, 6.323, 0.639], [0.0, 9.936, 0.639], [0.0, 2.71, 0.639], [0.0, 6.323, 0.639], [3.832, 1.807, 0.639], [3.832, 5.42, 0.639], [3.832, 9.033, 0.639], [1.278, 1.807, 0.639], [1.278, 5.42, 0.639], [1.278, 9.033, 0.639], [3.832, 0.903, 1.916], [3.832, 4.517, 1.916], [3.832, 8.13, 1.916], [1.278, 0.903, 1.916], [1.278, 4.517, 1.916], [1.278, 8.13, 1.916], [0.0, 3.613, 1.916], [0.0, 7.227, 1.916], [0.0, 0.0, 1.916], [2.555, 3.613, 1.916], [2.555, 7.227, 1.916], [2.555, 0.0, 1.916], [0.0, 2.71, 3.194], [0.0, 6.323, 3.194], [0.0, 9.936, 3.194], [2.555, 2.71, 3.194], [2.555, 6.323, 3.194], [2.555, 9.936, 3.194], [1.278, 5.42, 3.194], [1.278, 9.033, 3.194], [1.278, 1.807, 3.194], [3.832, 5.42, 3.194], [3.832, 9.033, 3.194], [3.832, 1.807, 3.194], [1.275, 0.906, 4.47], [3.829, 0.907, 4.47], [1.271, 8.129, 4.466], [1.273, 4.518, 4.469], [5.107, 0.002, 4.465], [3.829, 4.521, 4.469], [5.108, 7.222, 4.468], [2.554, 3.617, 4.464], [2.554, -0.001, 4.47], [3.834, 8.133, 4.47], [2.554, 7.232, 4.466], [5.106, 3.616, 4.47], [2.548, 2.716, 5.742], [2.552, 9.93, 5.75], [1.273, 1.811, 5.741], [5.111, 6.318, 5.75], [5.108, 9.936, 5.745], [2.551, 6.328, 5.75], [1.274, 9.026, 5.741], [3.828, 1.814, 5.742], [5.106, 2.716, 5.753], [1.281, 5.42, 5.742], [3.833, 9.03, 5.743], [3.829, 5.425, 5.739], [5.102, 0.004, 7.0], [2.559, 3.614, 7.007], [1.268, 0.896, 7.014], [0.002, 7.213, 7.015], [3.83, 0.898, 7.011], [1.273, 8.121, 7.021], [2.551, -0.004, 7.014], [3.83, 4.521, 7.02], [3.834, 8.121, 7.019], [5.11, 3.626, 7.017], [2.556, 7.232, 7.019], [1.284, 4.518, 7.024], [1.273, 1.815, 8.266], [2.558, 2.676, 8.283], [5.102, 9.926, 8.289], [1.267, 9.031, 8.299], [3.828, 5.425, 8.299], [3.828, 9.033, 8.288], [0.001, 6.286, 8.314], [3.833, 1.796, 8.309], [1.29, 5.422, 8.314], [0.002, 2.712, 8.315], [2.554, 6.329, 8.324], [2.544, 9.912, 8.314], [5.076, 0.102, 9.482], [2.559, 3.596, 9.503], [5.106, 7.225, 9.514], [2.555, 0.085, 9.495], [1.258, 0.913, 9.529], [3.813, 0.878, 9.526], [1.226, 8.14, 9.548], [3.81, 4.498, 9.56], [3.852, 8.141, 9.542], [1.334, 4.51, 9.565], [0.024, 3.709, 9.557], [2.537, 7.358, 9.586], [5.018, 8.96, 10.889], [2.709, 5.384, 10.952], [1.141, 2.035, 11.072], [3.64, 2.839, 11.584], [0.092, 6.434, 11.75], [2.145, 10.149, 11.793], [2.811, 7.539, 12.673], [4.629, 0.344, 12.699], [1.111, 4.015, 12.828], [0.348, 8.626, 13.533], [3.7, 4.97, 13.541], [2.08, 1.432, 13.548], [3.001, 9.694, 14.404], [4.682, 2.455, 14.416], [1.276, 6.114, 14.423], [0.521, 10.745, 15.263], [2.217, 3.502, 15.302], [3.91, 7.115, 15.254], [3.137, 0.948, 16.132], [4.837, 4.564, 16.127], [1.436, 8.188, 16.133], [0.659, 2.011, 17.002], [2.363, 5.633, 16.999], [4.067, 9.238, 16.993], [1.59, 10.299, 17.866], [3.293, 3.076, 17.864], [4.998, 6.689, 17.859], [4.206, 0.509, 18.725], [0.8, 4.137, 18.725], [2.507, 7.744, 18.736], [1.722, 1.572, 19.578], [3.422, 5.193, 19.581], [5.127, 8.791, 19.589], [4.353, 2.629, 20.436], [0.949, 6.247, 20.462], [2.662, 9.858, 20.479], [0.182, 0.089, 21.318], [1.858, 3.695, 21.304], [3.576, 7.31, 21.344]]}, "structure_relaxed_in_r2scan": {"lattice_angstrom": [[5.11, 0.0, 0.0], [0.0, 10.84, 0.0], [-0.064, 4.439, 35.695]], "species": ["Al", "Al", "Al", "Al", "Al", "Al", "Ta", "Ta", "Ta", "Al", "Al", "Al", "N", "N", "B", "N", "N", "B", "B", "N", "N", "B", "B", "B", "B", "N", "N", "N", "N", "B", "B", "B", "N", "N", "B", "B", "N", "N", "B", "N", "N", "B", "N", "B", "N", "B", "B", "B", "N", "B", "B", "N", "B", "N", "N", "B", "B", "N", "N", "B", "B", "N", "N", "N", "B", "N", "B", "B", "N", "B", "B", "N", "N", "N", "N", "N", "N", "N", "B", "B", "B", "B", "B", "B", "N", "N", "N", "N", "N", "N", "B", "B", "B", "B", "B", "B", "N", "N", "N", "N", "N", "N", "B", "B", "B", "B", "B", "B", "N", "N", "N", "N", "N", "N", "B", "B", "B", "B", "B", "B", "N", "N", "N", "N", "N", "N", "B", "B", "B", "B", "B", "B", "N", "N", "N", "N", "N", "N", "B", "B", "B", "B", "B", "B", "N", "N", "N", "N", "B", "N", "B", "B", "B", "N", "B", "B", "N", "N", "B", "N", "N", "N", "B", "B", "N", "B", "B", "B", "B", "B", "N", "B", "N", "N", "B", "N", "N", "B", "B", "N", "B", "N", "N", "B", "B", "B", "N", "B", "B", "N", "N", "N", "B", "B", "B", "B", "N", "N", "N", "N", "N", "N", "B", "B", "Al", "Al", "Al", "Al", "Al", "Al", "Al", "Al", "Al", "Ta", "Ta", "Ta", "Al", "Al", "Al", "Al", "Al", "Al", "Al", "Al", "Al", "Ta", "Ta", "Ta", "Al", "Al", "Al", "Al", "Al", "Al", "Al", "Al", "Al", "Ta", "Ta", "Ta", "Al", "Al", "Al"], "cartesian_positions_angstrom": [[4.509, 0.307, -13.495], [2.871, 7.557, -13.532], [1.143, 3.95, -13.518], [0.424, 8.633, -12.669], [3.881, 5.01, -12.627], [2.17, 1.353, -12.641], [2.928, 9.552, -11.772], [4.882, 2.412, -11.727], [1.42, 6.065, -11.694], [2.337, 3.526, -11.156], [0.48, 10.807, -11.098], [3.947, 7.24, -11.054], [5.097, 6.258, -9.604], [2.59, 6.271, -9.553], [3.861, 9.082, -9.568], [2.592, 9.908, -9.548], [5.058, 2.733, -9.507], [3.809, 1.915, -9.528], [1.307, 5.389, -9.53], [0.058, 9.899, -9.497], [2.49, 2.695, -9.488], [1.186, 1.896, -9.54], [1.338, 9.134, -9.451], [3.835, 5.516, -9.328], [2.56, 0.024, -8.347], [3.832, 0.889, -8.326], [1.298, 8.093, -8.326], [1.262, 0.897, -8.317], [3.849, 8.108, -8.304], [0.012, 7.233, -8.308], [5.099, 3.623, -8.305], [2.571, 7.235, -8.298], [1.269, 4.501, -8.285], [3.82, 4.501, -8.279], [5.117, -0.0, -8.29], [2.523, 3.59, -8.271], [2.558, 9.93, -7.034], [0.007, 6.317, -7.024], [3.832, 1.8, -7.025], [2.553, 6.319, -7.015], [-0.008, 2.704, -7.02], [3.836, 9.035, -7.022], [-0.002, 9.928, -7.01], [1.279, 5.412, -7.011], [2.554, 2.701, -7.002], [1.271, 1.802, -7.021], [1.282, 9.045, -7.007], [3.828, 5.428, -6.978], [3.831, 0.897, -5.749], [2.557, -0.002, -5.756], [5.113, 7.232, -5.748], [1.278, 8.132, -5.746], [2.553, 7.231, -5.743], [1.277, 4.513, -5.739], [3.833, 8.127, -5.746], [-0.0, 3.605, -5.747], [2.553, 3.606, -5.739], [1.275, 0.892, -5.744], [3.832, 4.513, -5.732], [-0.004, -0.003, -5.744], [3.837, 1.806, -4.47], [2.557, 6.325, -4.47], [0.0, 6.326, -4.474], [5.114, 2.71, -4.47], [3.83, 9.034, -4.466], [2.552, 9.936, -4.474], [1.278, 5.422, -4.466], [1.275, 9.037, -4.463], [2.558, 2.708, -4.468], [3.833, 5.422, -4.462], [1.28, 1.805, -4.468], [5.107, 9.937, -4.47], [3.832, 4.517, -3.194], [3.832, 8.13, -3.194], [3.832, 0.903, -3.194], [1.278, 4.517, -3.194], [1.278, 8.13, -3.194], [1.278, 0.903, -3.194], [0.0, 7.227, -3.194], [0.0, 0.0, -3.194], [0.0, 3.613, -3.194], [2.555, 7.227, -3.194], [2.555, 0.0, -3.194], [2.555, 3.613, -3.194], [0.0, 6.323, -1.916], [0.0, 9.936, -1.916], [0.0, 2.71, -1.916], [2.555, 6.323, -1.916], [2.555, 9.936, -1.916], [2.555, 2.71, -1.916], [1.278, 9.033, -1.916], [1.278, 1.807, -1.916], [1.278, 5.42, -1.916], [3.832, 9.033, -1.916], [3.832, 1.807, -1.916], [3.832, 5.42, -1.916], [1.278, 8.13, -0.639], [1.278, 0.903, -0.639], [1.278, 4.517, -0.639], [3.832, 8.13, -0.639], [3.832, 0.903, -0.639], [3.832, 4.517, -0.639], [2.555, 0.0, -0.639], [2.555, 3.613, -0.639], [2.555, 7.227, -0.639], [5.11, 0.0, -0.639], [5.11, 3.613, -0.639], [5.11, 7.227, -0.639], [2.555, 9.936, 0.639], [2.555, 2.71, 0.639], [2.555, 6.323, 0.639], [0.0, 9.936, 0.639], [0.0, 2.71, 0.639], [0.0, 6.323, 0.639], [3.832, 1.807, 0.639], [3.832, 5.42, 0.639], [3.832, 9.033, 0.639], [1.278, 1.807, 0.639], [1.278, 5.42, 0.639], [1.278, 9.033, 0.639], [3.832, 0.903, 1.916], [3.832, 4.517, 1.916], [3.832, 8.13, 1.916], [1.278, 0.903, 1.916], [1.278, 4.517, 1.916], [1.278, 8.13, 1.916], [0.0, 3.613, 1.916], [0.0, 7.227, 1.916], [0.0, 0.0, 1.916], [2.555, 3.613, 1.916], [2.555, 7.227, 1.916], [2.555, 0.0, 1.916], [0.0, 2.71, 3.194], [0.0, 6.323, 3.194], [0.0, 9.936, 3.194], [2.555, 2.71, 3.194], [2.555, 6.323, 3.194], [2.555, 9.936, 3.194], [1.278, 5.42, 3.194], [1.278, 9.033, 3.194], [1.278, 1.807, 3.194], [3.832, 5.42, 3.194], [3.832, 9.033, 3.194], [3.832, 1.807, 3.194], [1.276, 0.906, 4.462], [3.834, 0.905, 4.462], [1.274, 8.127, 4.462], [1.281, 4.517, 4.463], [5.109, 0.005, 4.471], [3.832, 4.52, 4.464], [5.108, 7.227, 4.474], [2.558, 3.614, 4.471], [2.555, 0.007, 4.472], [3.832, 8.129, 4.464], [2.554, 7.229, 4.476], [5.11, 3.616, 4.478], [2.556, 2.718, 5.738], [2.551, 9.934, 5.742], [1.28, 1.812, 5.741], [5.111, 6.321, 5.745], [5.107, 9.934, 5.738], [2.554, 6.322, 5.75], [1.272, 9.029, 5.744], [3.833, 1.813, 5.744], [5.114, 2.715, 5.749], [1.278, 5.417, 5.754], [3.831, 9.031, 5.745], [3.832, 5.42, 5.751], [5.104, 0.016, 7.004], [2.556, 3.621, 7.016], [1.273, 0.909, 7.005], [0.0, 7.227, 7.024], [3.834, 0.913, 7.011], [1.277, 8.126, 7.015], [2.557, 0.008, 7.022], [3.83, 4.526, 7.026], [3.833, 8.13, 7.014], [5.109, 3.628, 7.034], [2.557, 7.234, 7.036], [1.281, 4.521, 7.025], [1.268, 1.828, 8.268], [2.55, 2.694, 8.272], [5.108, 9.942, 8.282], [1.275, 9.052, 8.304], [3.829, 5.434, 8.313], [3.834, 9.05, 8.297], [0.003, 6.298, 8.311], [3.831, 1.824, 8.319], [1.294, 5.427, 8.326], [0.001, 2.732, 8.324], [2.557, 6.34, 8.332], [2.552, 9.934, 8.309], [5.081, 0.122, 9.48], [2.553, 3.574, 9.521], [5.122, 7.244, 9.512], [2.57, 0.093, 9.523], [1.264, 0.909, 9.508], [3.823, 0.89, 9.528], [1.239, 8.146, 9.539], [3.815, 4.492, 9.567], [3.862, 8.148, 9.544], [1.336, 4.516, 9.579], [0.028, 3.708, 9.597], [2.544, 7.373, 9.63], [5.001, 8.998, 10.872], [2.689, 5.43, 10.899], [1.246, 2.057, 11.002], [3.713, 2.852, 11.535], [0.121, 6.471, 11.778], [2.173, 10.187, 11.765], [2.784, 7.546, 12.61], [4.657, 0.349, 12.631], [1.094, 4.002, 12.855], [0.342, 8.64, 13.551], [3.688, 4.994, 13.554], [2.077, 1.435, 13.562], [3.005, 9.709, 14.383], [4.675, 2.455, 14.377], [1.274, 6.14, 14.408], [0.515, 10.763, 15.246], [2.24, 3.511, 15.304], [3.894, 7.143, 15.242], [3.152, 0.958, 16.138], [4.846, 4.565, 16.116], [1.439, 8.203, 16.131], [0.682, 2.019, 17.013], [2.382, 5.643, 17.008], [4.083, 9.253, 17.01], [1.607, 10.312, 17.862], [3.315, 3.087, 17.864], [5.012, 6.696, 17.852], [4.216, 0.529, 18.716], [0.807, 4.148, 18.716], [2.52, 7.757, 18.728], [1.739, 1.585, 19.573], [3.437, 5.198, 19.583], [5.142, 8.794, 19.583], [4.376, 2.637, 20.448], [0.975, 6.254, 20.476], [2.682, 9.868, 20.5], [0.207, 0.111, 21.292], [1.885, 3.698, 21.296], [3.618, 7.308, 21.338]]}}], "notes_on_the_results": {"notes": ["the search could add or remove atoms at the chemical potentials given, as if from a reservoir, and the interface energy includes what that gained; had the two crystals been their only source, with pure elements left over, the same cells would give 3.61 J/m², or less if those elements reacted in turn"]}, "run_times": ["structure search with the learned potential PET-MAD, 5 runs (155 to 243 atoms): 597 to 1,398 s each on 16 vCPUs (AMD EPYC, Intel Xeon).", "r²SCAN relaxation in our DFT code, 3 runs (155 to 243 atoms): 329 to 997 s each on 16 vCPUs (AMD EPYC, Intel Xeon).", "r²SCAN single point in our DFT code (240 atoms): 664 s on 16 vCPUs (AMD EPYC).", "r²SCAN single point in our DFT code, 2 runs (155 to 243 atoms): 149 to 287 s each on 16 vCPUs (AMD EPYC, Intel Xeon)."]}